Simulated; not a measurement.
{"formula": "TlBa2CuO5", "space_group": "P4/mmm", "property": "optical response and colour of a metal", "method": {"name": "r²SCAN", "program": "dft", "known_error": "In our tests on 21 metals, its reflectance near 633 nm missed the measured one by 4 percentage points in the median, but by 19 to 28 in copper, TiN and AuAl₂, and in an earlier test by 38 in VN."}, "notes": ["The spectrum is that of independent particles, without local fields or spin–orbit coupling. The free electrons' damping isn't calculated, but taken as 0.1 eV. The transitions between bands are smeared by 0.1 eV, and their lifetimes, which would smooth peaks and dips, are left out.", "A reflectance is a flat surface's at normal incidence, and the colour is that of its mirror reflection in daylight. They and ε are means over polarisations. The film is free-standing and has that mean ε, and the sunlight is AM1.5G. The sphere is far smaller than the wavelength, and a value for a range is a mean over photon energy. The dip is the lowest clear local minimum from 390 to 750 nm, and its place is only rough.", "These are the figures of the magnetic order that is given, and can change much with that order. The plasma energy and colour can be far off if the moments are false.", "The lowest plasmon is taken as the first energy at which ε₁ rises through zero with an ε₂ under 2, or under 5 if that zero is sharp. The strongest peak of energy loss can lie far higher. Over 8 eV ε₁ often grazes zero, so the plasmon can be many eV wide, and another zero could have counted. Its energy hasn't been tested against measurement.", "The remaining notes are on the crystal's structure and ground state.", "r²SCAN binds monovalent Cu in oxides too weakly against divalent Cu and the metal, by about 0.1 eV for each Cu atom in our test against measurement. So it makes Cu₂O unstable against CuO and Cu, though the real one is stable.", "Without a U, r²SCAN can turn an insulating oxide or halide with moments into a metal.", "r²SCAN can give a metal moments that are too large, or that the real one lacks, and can choose the wrong order."], "caution": "The crystal's structure or ground state is in some doubt; see the notes after the results.", "values": {"unscreened_plasma_energy_of_free_electrons_eV": 2.24, "least_unscreened_plasma_energy_over_polarisations_eV": 0.79, "polarisation_of_plasmon_and_onset": "across c", "lowest_plasmon_eV": 21.59, "interband_onset_eV": null, "reflectance_percent": {"450 nm": 16, "550 nm": 12, "633 nm": 17, "650 nm": 16}, "permittivity_at_633_nm": {"ε1": 2.4, "ε2": 2.6}, "dip_in_reflectance": {"wavelength_nm": 520, "reflectance_percent": 10}, "interband_ε2": {"0.5 eV": 14, "0.75 eV": 7.6, "1 eV": 4.5, "1.25 eV": 2.1, "1.5 eV": 2.1, "2 eV": 2.4, "3 eV": 2.0, "5 eV": 2.3}, "colour_CIELAB": {"L*": 43, "a*": 12, "b*": -4, "C*": 13}, "sunlight_absorbed_by_an_opaque_piece_percent": 75, "daylight_through_a_10_nm_film_percent": 84, "width_of_hyperbolic_range_eV": 0.19, "absorption_of_a_small_sphere_in_water_um2_per_um3": {"400 to 700 nm": 10, "700 to 1350 nm": 16}, "mean_interband_ε2_from_800_to_2500_nm": 5.4}, "structure": {"cell": {"a": 3.776, "c": 9.682}, "sites": [["Tl", "1a", 0, 0, 0], ["Ba", "2h", 0.5, 0.5, 0.2817], ["Cu", "1b", 0, 0, 0.5], ["O", "1c", 0.5, 0.5, 0], ["O", "2e", 0, 0.5, 0.5], ["O", "2g", 0, 0, 0.2116]], "relaxed_in": "r²SCAN", "starting_structure": "a calculated one from the Materials Project"}, "ground_state": {"method": "r²SCAN", "program": "dft", "energy_above_hull_meV_per_atom": 67, "magnetic_order": "ferromagnetic", "kind_of_order_is_decided_in_this_method": false}, "notes_on_the_results": {"notes": ["The DFT code found the electrons' ground state again for the spectrum, with its own PAW datasets, at the structure that an earlier build had relaxed. Its warning of lost_moment is only that some moments ended smaller than they began. We checked that they keep the ground state's order, and roughly its sizes. The spectrum's ε₁ includes, at each photon energy, the part from the empty bands above those that are summed, and from the atoms' cores where their datasets allow that.", "The free electrons' plasma energy is 2.24 eV (2.7 across c and 0.8 along c). The plasmon is given for light polarised across c, where the crystal conducts best. That polarisation's ε₁ first rises through zero at 1.45 eV, but with an ε₂ of 2.5 that is too damped to count as a plasmon. With such a loss a zero counts only if its width is under a fifth of its energy, and this one's width is 0.47 eV. The lowest zero that is sharp, or has little loss, is the plasmon at 21.59 eV.", "Up to 8 eV, the mean ε₂ of the transitions between bands has local peaks of 2.8 at 1.8 eV, 3.6 at 4.2 eV and 3.2 at 6.4 eV. For light polarised across c, the ε₂ of the transitions between bands is already over 1 at 0.3 eV, the lowest energy that is looked at, so no onset is given. But it falls under 1 higher up. Counting only energies below 5 eV, it stays there longest from 4.63 eV, and that stretch ends at 5.17 eV. A clear window, in which it stays under 1 just above the plasmon, is looked for only where the plasmon lies under 5 eV.", "At 633 nm, depending on the polarisation, it reflects 19% across c and 12% along c, a contrast of 7 points.", "Between 0.5 and 5 eV, a small sphere of it in water absorbs with its most prominent peak at 1.26 eV, where its cross-section for each volume is 27 μm² per μm³ and ε is −2.6 + 3.1i for the polarisation that absorbs most. The sphere's plasmon needs ε₁ near −3.5 and a small ε₂.", "From 0.99 eV to 1.18 eV the crystal is hyperbolic: ε₁ is negative for one polarisation and positive for another, and in both larger in size than ε₂. The loss matters least at 1.12 eV, where ε is −4.8 + 4.5i across c and 3.8 + 1.2i along c. Its lower end is set by the negative ε₁, and just beyond it ε is −6.9 + 7.0i across c. Its upper end is set by the negative ε₁, and just beyond it ε is −3.6 + 3.7i across c.", "The remaining notes are on the crystal's structure and ground state.", "The magnetic order is undecided, since the lowest states are too close to rank with confidence."]}, "run_times": {"this_property": ["r²SCAN single point with independent-particle optics (9 atoms, 648 k-points, 54 empty bands, k·p interpolation between 324 of the k-points, spin-polarised): 38 s on 16 vCPUs (Intel Xeon)."]}}